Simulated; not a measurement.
{"formula": "BaPtPb3", "space_group": "I4mm", "property": "optical response and colour of a metal", "method": {"name": "r²SCAN", "program": "dft", "known_error": "In our tests on 21 metals, its reflectance near 633 nm missed the measured one by 4 percentage points in the median, but by 19 to 28 in copper, TiN and AuAl₂, and in an earlier test by 38 in VN."}, "notes": ["The spectrum is that of independent particles, without local fields or spin–orbit coupling. The free electrons' damping isn't calculated, but taken as 0.1 eV. The transitions between bands are smeared by 0.1 eV, and their lifetimes, which would smooth peaks and dips, are left out.", "A reflectance is a flat surface's at normal incidence, and the colour is that of its mirror reflection in daylight. They and ε are means over polarisations. The film is free-standing and has that mean ε, and the sunlight is AM1.5G. The sphere is far smaller than the wavelength, and a value for a range is a mean over photon energy.", "The lowest plasmon is taken as the first energy at which ε₁ rises through zero with an ε₂ under 2, or under 5 if that zero is sharp. The strongest peak of energy loss can lie far higher. Over 8 eV ε₁ often grazes zero, so the plasmon can be many eV wide, and another zero could have counted. Its energy hasn't been tested against measurement."], "values": {"unscreened_plasma_energy_of_free_electrons_eV": 4.21, "least_unscreened_plasma_energy_over_polarisations_eV": 3.34, "polarisation_of_plasmon_and_onset": "across c", "lowest_plasmon_eV": 10.55, "interband_onset_eV": null, "reflectance_percent": {"450 nm": 54, "550 nm": 57, "633 nm": 58, "650 nm": 59}, "permittivity_at_633_nm": {"ε1": -3.4, "ε2": 23}, "interband_ε2": {"0.5 eV": 33, "0.75 eV": 22, "1 eV": 28, "1.25 eV": 25, "1.5 eV": 27, "2 eV": 22, "3 eV": 13, "5 eV": 6.3}, "plasmonic_quality_−ε1/ε2_at_633_nm": 0.15, "colour_CIELAB": {"L*": 80, "a*": 0, "b*": 3, "C*": 3}, "sunlight_absorbed_by_an_opaque_piece_percent": 41, "daylight_through_a_10_nm_film_percent": 23, "width_of_hyperbolic_range_eV": 0.0, "absorption_of_a_small_sphere_in_water_um2_per_um3": {"400 to 700 nm": 17, "700 to 1350 nm": 4.6}, "mean_interband_ε2_from_800_to_2500_nm": 26}, "structure": {"cell": {"a": 5.1, "c": 11.551}, "sites": [["Ba", "2a", 0, 0, 0], ["Pt", "2a", 0, 0, 0.3481], ["Pb", "2a", 0, 0, 0.5819], ["Pb", "4b", 0, 0.5, 0.2505]], "relaxed_in": "r²SCAN", "starting_structure": "a calculated one, made by putting other elements into a structure from the Materials Project or the Crystallography Open Database and relaxing it with the learned potential PET-OMat"}, "ground_state": {"method": "r²SCAN", "program": "dft", "energy_above_hull_meV_per_atom": 0, "magnetic_order": "none"}, "notes_on_the_results": {"notes": ["The free electrons' plasma energy is 4.21 eV (4.6 across c and 3.3 along c). The plasmon is given for light polarised across c, where the crystal conducts best. With the transitions between bands, the lowest plasmon lies at 10.55 eV, where that polarisation's ε₁ rises through zero and ε₂, with the free electrons' part, is 0.82.", "For light polarised across c, the ε₂ of the transitions between bands is already over 1 at 0.3 eV, the lowest energy that is looked at, so no onset is given. A clear window, in which it stays under 1 just above the plasmon, is looked for only where the plasmon lies under 5 eV.", "At 633 nm, depending on the polarisation, it reflects 56% across c and 63% along c, a contrast of 7 points.", "The absorption of a small sphere of it in water has no strong, clear peak between 0.5 and 5 eV, but rises to 85 μm² per μm³ by 5 eV. The sphere's plasmon needs ε₁ near −3.5 and a small ε₂.", "From 0.67 eV to 1.88 eV, ε₁ is negative for one polarisation and positive for another. But to count as hyperbolic it has to be larger in size than ε₂ in both, and no such range is 0.05 eV wide. Within that stretch it comes nearest at 0.78 eV, where ε is −18 + 32i across c and 7.8 + 13i along c."]}, "run_times": {"this_property": ["r²SCAN single point with independent-particle optics (5 atoms, 400 k-points, 200-point k-mesh for the optics, 88 bands, k·p interpolation between the k-points): 55 s on 4 vCPUs (Intel Xeon)."]}}